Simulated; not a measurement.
{"formula": "MnRuRhGa", "space_group": "F-43m", "property": "magnetic ground state among collinear orders", "method": {"name": "r²SCAN", "program": "dft", "known_error": "On metals of V to Ni other than oxides and halides in our tests, it told rightly whether a magnet has a net moment or is an antiferromagnet in 82 of 96, made strong magnets' net moments 14% too large on average, and gave moments to 13 of 22 that have no magnetic order. Its competing phases and elements may have used any of our builds. Put on one zero, their energies agreed within 0.13 meV per atom in nine of ten, but about one magnetic run in fifty ended in another state."}, "notes": ["The moments are spins alone, and a site's is that within a sphere whose radius is about 0.4 of its atom's shortest bond.", "Plain r²SCAN's moments in the antiferromagnetic metals that we tested were about right where the measured ones are large, but 1 to 2 μB too high where those are about 2 μB or less. Plain r²SCAN also gives moments, small or large, to many metals that have no magnetic order."], "caution": "Some of these results are doubtful; see the notes after them.", "structure": {"cell": {"a": 5.995}, "sites": [["Mn", "4a", 0, 0, 0], ["Ru", "4c", 0.25, 0.25, 0.25], ["Rh", "4d", 0.75, 0.75, 0.75], ["Ga", "4b", 0.5, 0.5, 0.5]], "relaxed_in": "r²SCAN", "starting_structure": "a calculated one from the Alexandria database"}, "values": {"magnetic_order": "antiferromagnetic", "kind_of_order_is_decided_in_this_method": true, "net_moment_μB_per_formula_unit": 0.0, "site_moments_μB": {"Mn": [3.54, -3.54], "Rh": [0.18, -0.18]}, "list_of_orders": [{"order": "the ground state's order (spins opposed in half of the Mn–Mn pairs at 4.23 Å and all at 5.99 Å)", "energy_meV_per_magnetic_atom": -119}, {"order": "parallel spins", "energy_meV_per_magnetic_atom": 0}, {"order": "spins opposed in 2/3 of the Mn–Mn pairs at 4.23 Å and 1/3 at 5.99 Å", "energy_meV_per_magnetic_atom": 1.3}, {"order": "spins opposed in 2/3 of the Mn–Mn pairs at 4.23 Å and none at 5.99 Å", "energy_meV_per_magnetic_atom": 24}]}, "ground_state": {"method": "r²SCAN", "program": "dft", "energy_above_hull_meV_per_atom": 11}, "notes_on_the_results": {"notes": ["By their coarse meshes of k-points, the list's energies can be several meV off.", "Spins are opposed in half of the Mn–Mn pairs at 4.24 Å and in all at 5.99 Å. The spins form alternating (111) layers, 3.5 Å apart.", "This is the lowest state found from four collinear starts. The list's distances and energies, per Mn, are from rougher runs with fewer k-points, on the structure relaxed from parallel spins. With the two compared states relaxed and with the full k-points, this state lies 122 meV per Mn below parallel spins.", "In its magnetic order, a distortion shifts atoms by up to 0.01 Å, which is averaged out in the structure that is given."]}}